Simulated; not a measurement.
{"formula": "LiTlNd2Mo4O16", "space_group": "C2/c", "property": "elastic stiffness", "method": {"name": "r²SCAN, from the stresses under strains of about 1% with the atoms relaxed, at 0 K", "program": "our DFT code", "known_error": "In our tests of r²SCAN on semiconductors and insulators without moments, the bulk modulus was typically 6% from the measured one (167 crystals), and the shear modulus 4%, mostly too high (57)."}, "notes": ["The constants are the independent ones, in Voigt's notation, with x along a and y in the plane of a and b.", "The first three moduli are a polycrystal's, as Hill's means of Reuss's and Voigt's bounds, and they give the sound speeds and the Debye temperature. The hydrostatic bulk modulus is a single crystal's, in the limit of zero pressure. The minimum conductivity is Cahill's estimate of what vibrations alone would carry in the same solid fully disordered, at high temperature, and isn't the crystal's.", "An elastically stable crystal can still have unstable vibrations.", "With 4f held in the core, any softening from those electrons' order or their response to a strain is left out. In our tests on 19 such crystals of trivalent lanthanides, eight of them elements, the bulk modulus was typically 4% from the measured one.", "The values leave out spin–orbit coupling.", "The remaining notes are on the crystal's structure and ground state.", "Nd is calculated as trivalent, with its 4f electrons held in the core, so their moment and levels are left out. Its PAW file is pslibrary's, regenerated with an added f projector that was set by agreement with VASP.", "The gap in r²SCAN is usually too narrow, but the 4f levels that are left out, above all Pr's and Tb's, can really lie inside a wide gap, and make the real one narrower still.", "The ground state's values with spin–orbit coupling are our DFT code's without it, plus the changes that VASP finds in r²SCAN, since our DFT code can't add it with our PAW files that hold 4f electrons in the core."], "structure": {"cell": {"a": 5.331, "b": 12.956, "c": 19.656, "beta": 93.43}, "sites": [["Li", "4e", 0, 0.1848, 0.25], ["Tl", "4e", 0, 0.4649, 0.25], ["Nd", "8f", -0.0001, 0.3536, 0.0337], ["Mo", "8f", 0.0127, 0.2474, 0.6495], ["Mo", "8f", 0.0168, 0.0621, 0.0929], ["O", "8f", 0.1024, 0.0936, 0.3298], ["O", "8f", 0.1263, 0.3635, 0.8296], ["O", "8f", 0.1509, 0.1658, 0.0431], ["O", "8f", 0.1704, 0.2611, 0.5694], ["O", "8f", 0.2222, 0.044, 0.6022], ["O", "8f", 0.231, 0.2119, 0.715], ["O", "8f", 0.235, 0.1561, 0.8651], ["O", "8f", 0.2452, 0.4802, 0.5401]], "relaxed_in": "r²SCAN", "starting_structure": "a calculated one from the Materials Project"}, "values": {"bulk_modulus_GPa": 49.8, "shear_modulus_GPa": 23.9, "young_modulus_GPa": 61.8, "poisson_ratio": 0.29, "elastically_stable": true, "elastic_constants_GPa": {"C11": 82.4, "C12": 36.2, "C13": 27.9, "C22": 110, "C23": 36.3, "C33": 89.0, "C44": 16.4, "C55": 20.2, "C66": 31.5, "C15": 7.9, "C25": 4.8, "C35": 17.3, "C46": -3.6}, "density_g_per_cm3": 5.59, "hydrostatic_bulk_modulus_GPa": 46.1, "bulk_modulus_bounds_GPa": [46.1, 53.5], "shear_modulus_bounds_GPa": [22.1, 25.7], "universal_anisotropy_index": 0.97, "bulk_over_shear_modulus": 2.09, "young_moduli_along_x_y_z_GPa": [66.6, 85.9, 62.9], "linear_compressibilities_along_x_y_z_per_TPa": [8.48, 3.73, 9.44], "longitudinal_sound_speed_km_per_s": 3.82, "transverse_sound_speed_km_per_s": 2.07, "mean_sound_speed_km_per_s": 2.31, "debye_temperature_K": 284, "minimum_lattice_thermal_conductivity_W_per_m_K": 0.76}, "ground_state": {"method": "r²SCAN", "program": "our DFT code", "energy_above_hull_meV_per_atom": 0, "magnetic_order_without_4f_moments": "none"}, "run_times": {"this_property": ["Our DFT code, r²SCAN relaxation in a fixed cell for the elastic constants, 9 runs (48 atoms, 40 k-points): from 52 s (1 step) to 7.5 min (9 steps) on 16 vCPUs (Intel Xeon), summing to 26 min."]}}